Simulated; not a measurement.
{"formula": "Rb2NaCo(CN)6", "space_group": "P2_1/c", "property": "elastic stiffness", "method": {"name": "r²SCAN, from the stresses under strains of about 1% with the atoms relaxed, at 0 K", "program": "dft", "known_error": "In our tests of r²SCAN on semiconductors and insulators without moments, the bulk modulus was typically 6% from the measured one (167 crystals), and the shear modulus 4%, mostly too high (57)."}, "notes": ["The constants are the independent ones, in Voigt's notation, with x along a and y in the plane of a and b.", "The first three moduli are a polycrystal's, as Hill's means of Reuss's and Voigt's bounds, and they give the sound speeds and the Debye temperature. The hydrostatic bulk modulus is a single crystal's, in the limit of zero pressure. The minimum conductivity is Cahill's estimate of what vibrations alone would carry in the same solid fully disordered, at high temperature, and isn't the crystal's.", "An elastically stable crystal can still have unstable vibrations.", "The remaining notes are on the crystal's structure and ground state.", "The gap in r²SCAN is typically 20 to 30% too narrow, by our tests.", "r²SCAN puts the magnetic metals Cr, Fe and Co too low in energy beside many of their compounds, so this crystal's energy above the hull may be too high."], "structure": {"cell": {"a": 7.199, "b": 7.654, "c": 12.594, "beta": 124.1}, "sites": [["Rb", "4e", 0.2237, 0.0731, 0.7484], ["Na", "2a", 0, 0, 0], ["Co", "2d", 0.5, 0, 0.5], ["C", "4e", 0.2563, 0.1349, 0.4676], ["C", "4e", 0.3279, 0.7033, 0.9608], ["C", "4e", 0.4, 0.0192, 0.3277], ["N", "4e", 0.1035, 0.2186, 0.4454], ["N", "4e", 0.2181, 0.6721, 0.4353], ["N", "4e", 0.3366, 0.0343, 0.2205]], "relaxed_in": "r²SCAN", "starting_structure": "a calculated one from the Materials Project"}, "values": {"bulk_modulus_GPa": 21.1, "shear_modulus_GPa": 8.3, "young_modulus_GPa": 21.9, "poisson_ratio": 0.33, "elastically_stable": true, "elastic_constants_GPa": {"C11": 27.6, "C12": 20.0, "C13": 12.4, "C22": 35.8, "C23": 12.7, "C33": 37.5, "C44": 8.2, "C55": 5.7, "C66": 11.1, "C15": -0.1, "C25": 0.9, "C35": 0.1, "C46": 0.5}, "density_g_per_cm3": 2.36, "hydrostatic_bulk_modulus_GPa": 20.9, "bulk_modulus_bounds_GPa": [20.9, 21.2], "shear_modulus_bounds_GPa": [7.8, 8.7], "universal_anisotropy_index": 0.62, "bulk_over_shear_modulus": 2.55, "young_moduli_along_x_y_z_GPa": [15.5, 20.7, 31.3], "linear_compressibilities_along_x_y_z_per_TPa": [21.6, 10.2, 16.1], "longitudinal_sound_speed_km_per_s": 3.68, "transverse_sound_speed_km_per_s": 1.87, "mean_sound_speed_km_per_s": 2.09, "debye_temperature_K": 238, "minimum_lattice_thermal_conductivity_W_per_m_K": 0.6}, "ground_state": {"method": "r²SCAN", "program": "dft", "energy_above_hull_meV_per_atom": 46, "magnetic_order": "none"}, "run_times": {"this_property": ["r²SCAN relaxation in a fixed cell for the elastic constants, 9 runs (32 atoms, 36 k-points): from 18 s (3 steps) to 30 s (4 steps) on 16 vCPUs (AMD EPYC), summing to 3.6 min."]}}